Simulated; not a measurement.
{"material": "Ni(001) on CaF₂(110) (fluorite structure)", "family": "metal films on oxides and halides", "design": {"metal": "Ni(001)", "substrate": "CaF2(110)"}, "interface": "Ni(001) on CaF₂(110) (fluorite structure)", "metal_structure": "fcc", "model": "A clean film on a clean face, at 0 K. It is strained to a common cell with at least six of its atoms to a layer, and never to a smaller one or a multiple of that, even where the two lattices match, so it usually meets the face at many different sites. The work of adhesion is the work to part them, or twice the metal's surface energy if that is less. The contact angle follows from it by the Young–Dupré equation.", "method": "r²SCAN+rVV10 with PAW at 450 eV, in the DFT code. The learned potential PET-MAD searched for the face's reconstruction and the film's placing, and DFT relaxed the lowest that it found, with the ceramic's lower half held and the film's outer layers rigid. There is no dipole correction. Each material's crystal and surface energy, and an insulator's band edges, were calculated once beforehand, and aren't among this design's timed runs.", "check_against_measurements": {"summary": "The work of adhesion was compared with published wetting, mostly read at second hand (Harding 1970, Ogino 1973, Li 1992, Gladkikh 2015, and others). Nearly all is of liquid drops, whose works were divided by 0.78, the median ratio of the liquids' measured tensions to the calculated surface energies. On 46 pairs, changes were 0.73 J/m² off, against 0.84 for predicting none, but changes of substrate alone were no better than predicting none, and Fe, Co and Ni on silica came out about 1 J/m² too low. So the least change is supported only for a change of metal. A single contact angle, fitted to all pairs, does better, at 0.60. Pairs that reacted in the laboratory were left out, though some are allowed here, such as Ti on MgO. The angle was not scored, and the height and the barrier are unchecked. Three pairs that were found later, on Y₂O₃ and BaTiO₃, were missed by 0.4 to 0.6 J/m², and leave those figures nearly as they are. Only 16 of the listed crystals were compared, so the rest are unchecked, as are films of Sb, Bi and compounds.", "properties": {"work of adhesion": {"bar": "missed, with an error in a change of 0.73 J/m² where at most 0.45 was allowed, and 73% of signs right where 80% were needed", "least_change_taken_as_resolved": "0.8 J/m²"}}, "failed": {"a work of adhesion's change between two substrates": "an error in a change of 0.68 J/m², against a bar of 0.45 and 0.60 for predicting no change"}}, "warnings": ["The pair was screened for reactions by a potential with no spin, which can miss this metal's."], "work_of_adhesion_J_per_m2": 0.65, "work_to_part_J_per_m2": 0.65, "work_to_part_before_sides_relax_J_per_m2": 0.84, "work_to_part_by_PET_MAD_J_per_m2": 0.42, "given_back_as_sides_relax_J_per_m2": {"film": 0.1, "ceramic": 0.09}, "contact_angle_degrees": 141, "metal_surface_energy_J_per_m2": 2.91, "ceramic_surface_energy_mean_of_both_faces_J_per_m2": 0.86, "first_layer_above_highest_ceramic_atom_angstrom": 2.21, "first_layer_to_nearest_ceramic_atom": {"Ni–F": {"least_angstrom": 2.06, "mean_angstrom": 2.87, "film_atoms": 10, "film_atoms_near_the_least": 2, "near_means_within_angstrom": 0.35}, "Ni–Ca": {"least_angstrom": 2.81, "mean_angstrom": 3.28, "film_atoms": 10, "film_atoms_near_the_least": 4, "near_means_within_angstrom": 0.35}}, "in_the_top_angstrom_of_a_cell_of_the_bare_face": "2 F and 1 Ca", "area_angstrom2": 62.2, "film_principal_strains": [0.0481, -0.0118], "angle_as_laid_between_film_shortest_in_plane_bond_and_face_shortest_repeat_degrees": 25.2, "k_mesh": [5, 2, 1], "electron_barrier_with_HSE06_edges_eV": 4.07, "ceramic_HSE06_gap_on_its_mesh_eV": 9.53, "barrier_range_over_the_middle_atoms_eV": 0.47, "barrier_definition": "The bulk's HSE06 conduction edge, lined up on the electrostatic potential at the slab's middle atoms, less the slab's r²SCAN+rVV10 Fermi level. The range is the span of those atoms' line-ups. That span is between single sites of a thin, relaxed slab, and isn't the mean's error. In 173 test designs the innermost atoms alone moved the mean by at most about 0.25 eV.", "bulk_HSE06_and_r2SCAN_edges_seconds_on_16_CPUs": 4, "structure_relaxed_by_PET_MAD": {"cell_angstrom": [[0.0, 5.416, 0.0], [-11.489, 0.0, 0.0], [0.0, 0.0, 26.371]], "elements": ["F", "F", "F", "F", "F", "F", "Ca", "Ca", "Ca", "F", "F", "F", "F", "F", "F", "Ca", "Ca", "Ca", "F", "F", "F", "F", "F", "F", "Ca", "Ca", "Ca", "F", "F", "F", "F", "F", "F", "Ca", "Ca", "Ca", "F", "F", "F", "F", "F", "F", "Ca", "Ca", "Ca", "Ni", "Ni", "Ni", "Ni", "Ni", "Ni", "Ni", "Ni", "Ni", "Ni", "Ni", "Ni", "Ni", "Ni", "Ni", "Ni", "Ni", "Ni", "Ni", "Ni", "Ni", "Ni", "Ni", "Ni", "Ni", "Ni", "Ni", "Ni", "Ni", "Ni", "Ni", "Ni", "Ni", "Ni", "Ni", "Ni", "Ni", "Ni", "Ni", "Ni"], "positions_angstrom": [[-5.745, 4.127, 5.501], [-1.915, 4.127, 5.501], [-9.575, 4.127, 5.501], [-5.745, 1.294, 5.5], [-1.915, 1.294, 5.5], [-9.575, 1.294, 5.5], [-7.66, 0.002, 5.657], [-3.83, 0.002, 5.657], [-0.0, 0.002, 5.657], [-7.66, 1.362, 7.443], [-3.83, 1.362, 7.443], [-0.0, 1.362, 7.443], [-7.66, 4.058, 7.443], [-3.83, 4.058, 7.443], [-0.0, 4.058, 7.443], [-5.745, 2.71, 7.361], [-1.915, 2.71, 7.361], [-9.574, 2.71, 7.361], [-5.745, 4.062, 9.341], [-1.915, 4.062, 9.341], [-9.574, 4.062, 9.341], [-5.745, 1.354, 9.341], [-1.915, 1.354, 9.341], [-9.574, 1.354, 9.341], [-7.66, 0.0, 9.342], [-3.83, 0.0, 9.342], [0.0, 0.0, 9.342], [-7.559, 1.355, 11.323], [-3.92, 1.359, 11.321], [-0.02, 1.371, 11.242], [-7.778, 4.067, 11.33], [-3.81, 4.057, 11.25], [0.078, 4.071, 11.323], [-5.743, 2.767, 11.255], [-1.92, 2.715, 11.307], [-9.587, 2.657, 11.242], [-5.772, 4.11, 13.111], [-1.882, 4.096, 13.212], [-9.674, 4.205, 13.708], [-5.687, 1.268, 13.679], [-1.956, 1.33, 13.187], [-9.555, 1.356, 13.133], [-7.672, 0.01, 13.151], [-3.795, -0.04, 13.109], [-0.058, 0.068, 13.103], [-13.501, 5.456, 15.843], [-12.362, 3.279, 15.805], [-11.22, 6.541, 15.894], [-15.78, 4.364, 15.894], [-14.642, 7.629, 15.825], [-19.239, 5.453, 15.973], [-18.098, 3.332, 15.824], [-16.982, 6.541, 15.647], [-21.488, 4.375, 15.656], [-20.387, 7.566, 15.808], [-12.93, 7.078, 17.464], [-11.76, 4.89, 17.441], [-10.615, 2.778, 17.432], [-15.24, 6.014, 17.447], [-14.07, 3.833, 17.465], [-18.652, 7.108, 17.462], [-17.494, 4.936, 17.463], [-16.387, 2.713, 17.439], [-20.995, 5.975, 17.463], [-19.838, 3.795, 17.462], [-13.501, 5.453, 19.138], [-12.352, 3.287, 19.138], [-11.204, 6.536, 19.138], [-15.799, 4.37, 19.138], [-14.65, 7.62, 19.138], [-19.246, 5.453, 19.138], [-18.097, 3.287, 19.138], [-16.948, 6.536, 19.138], [-21.544, 4.37, 19.138], [-20.395, 7.62, 19.138], [-12.927, 7.078, 20.871], [-11.778, 4.912, 20.871], [-10.629, 2.745, 20.871], [-15.225, 5.995, 20.871], [-14.076, 3.828, 20.871], [-18.672, 7.078, 20.871], [-17.523, 4.912, 20.871], [-16.374, 2.745, 20.871], [-20.97, 5.995, 20.871], [-19.821, 3.828, 20.871]]}, "structure_relaxed_by_DFT": {"cell_angstrom": [[0.0, 5.416, 0.0], [-11.489, 0.0, 0.0], [0.0, 0.0, 26.371]], "elements": ["F", "F", "F", "F", "F", "F", "Ca", "Ca", "Ca", "F", "F", "F", "F", "F", "F", "Ca", "Ca", "Ca", "F", "F", "F", "F", "F", "F", "Ca", "Ca", "Ca", "F", "F", "F", "F", "F", "F", "Ca", "Ca", "Ca", "F", "F", "F", "F", "F", "F", "Ca", "Ca", "Ca", "Ni", "Ni", "Ni", "Ni", "Ni", "Ni", "Ni", "Ni", "Ni", "Ni", "Ni", "Ni", "Ni", "Ni", "Ni", "Ni", "Ni", "Ni", "Ni", "Ni", "Ni", "Ni", "Ni", "Ni", "Ni", "Ni", "Ni", "Ni", "Ni", "Ni", "Ni", "Ni", "Ni", "Ni", "Ni", "Ni", "Ni", "Ni", "Ni", "Ni"], "positions_angstrom": [[-5.745, 4.127, 5.501], [-1.915, 4.127, 5.501], [-9.575, 4.127, 5.501], [-5.745, 1.294, 5.5], [-1.915, 1.294, 5.5], [-9.575, 1.294, 5.5], [-7.66, 0.002, 5.657], [-3.83, 0.002, 5.657], [-0.0, 0.002, 5.657], [-7.66, 1.362, 7.443], [-3.83, 1.362, 7.443], [-0.0, 1.362, 7.443], [-7.66, 4.058, 7.443], [-3.83, 4.058, 7.443], [-0.0, 4.058, 7.443], [-5.745, 2.71, 7.361], [-1.915, 2.71, 7.361], [-9.574, 2.71, 7.361], [-5.745, 4.062, 9.341], [-1.915, 4.062, 9.341], [-9.574, 4.062, 9.341], [-5.745, 1.354, 9.341], [-1.915, 1.354, 9.341], [-9.574, 1.354, 9.341], [-7.66, 0.0, 9.342], [-3.83, 0.0, 9.342], [0.0, 0.0, 9.342], [-7.575, 1.356, 11.286], [-3.909, 1.347, 11.27], [-0.014, 1.381, 11.208], [-7.758, 4.066, 11.293], [-3.817, 4.041, 11.214], [0.07, 4.076, 11.273], [-5.744, 2.736, 11.284], [-1.918, 2.71, 11.285], [-9.584, 2.684, 11.276], [-5.765, 4.136, 13.06], [-1.878, 4.104, 13.127], [-9.668, 4.132, 13.562], [-5.69, 1.312, 13.533], [-1.961, 1.312, 13.102], [-9.564, 1.307, 13.069], [-7.669, 0.006, 13.124], [-3.793, -0.047, 13.064], [-0.053, 0.061, 13.062], [-13.488, 5.457, 15.818], [-12.326, 3.287, 15.768], [-11.201, 6.528, 15.86], [-15.767, 4.376, 15.859], [-14.644, 7.625, 15.783], [-19.224, 5.452, 15.933], [-18.102, 3.347, 15.78], [-16.963, 6.528, 15.567], [-21.486, 4.383, 15.581], [-20.36, 7.547, 15.759], [-12.91, 7.088, 17.43], [-11.751, 4.886, 17.42], [-10.597, 2.772, 17.398], [-15.219, 6.021, 17.421], [-14.06, 3.825, 17.431], [-18.64, 7.11, 17.424], [-17.479, 4.938, 17.433], [-16.376, 2.718, 17.402], [-20.978, 5.975, 17.435], [-19.822, 3.795, 17.42], [-13.486, 5.454, 19.152], [-12.338, 3.288, 19.152], [-11.189, 6.538, 19.152], [-15.784, 4.371, 19.152], [-14.635, 7.621, 19.152], [-19.231, 5.454, 19.152], [-18.082, 3.288, 19.152], [-16.933, 6.538, 19.152], [-21.529, 4.371, 19.152], [-20.38, 7.621, 19.152], [-12.912, 7.079, 20.885], [-11.763, 4.913, 20.885], [-10.614, 2.746, 20.885], [-15.21, 5.996, 20.885], [-14.061, 3.83, 20.885], [-18.657, 7.079, 20.885], [-17.508, 4.913, 20.885], [-16.359, 2.746, 20.885], [-20.954, 5.996, 20.885], [-19.806, 3.83, 20.885]]}, "notes_on_the_results": {"warnings": ["The ceramic's top, from which the height is taken, is at its highest F, and 0.38 Å above the bare face's. Of the atoms in its outer 1 Å, 2 of 6 F have risen by 0.35 to 0.38 Å and 2 of 6 F have sunk by 0.11 to 0.12 Å. The rest have kept their heights within 0.1 Å."]}, "run_times": ["search of a film's placings with PET-MAD (85 atoms): 69 s on 16 vCPUs (AMD EPYC).", "r²SCAN+rVV10 relaxation of a slab, 5 runs (40 to 85 atoms): 40 to 647 s each on 16 vCPUs (AMD EPYC, Intel Xeon).", "r²SCAN+rVV10 levels of a slab (85 atoms): 153 s on 16 vCPUs (AMD EPYC)."]}